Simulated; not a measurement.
{"formula": "TlMnBrCl2", "space_group": "P4/mmm", "property": "refractive index and optical absorption", "method": {"name": "r²SCAN+U+rVV10 by independent particles, moved to HSE06's gap, without excitons, local fields, phonons or spin–orbit coupling", "program": "dft", "known_error": "We have no test on magnets, and in our tests on 54 other crystals with direct gaps over 1.2 eV, it missed the refractive index measured below the gap by 3% on average."}, "notes": ["In a magnet one shift for all transitions is crude, and those within an ion's own shell, which colour many such crystals, are missing. If p, d or f levels of Tl form a band edge, spin–orbit coupling mixes them, which can brighten a weak or forbidden transition, though not one that parity forbids.", "Spin–orbit coupling, which is left out, narrows the band gap by an estimated 0.36 eV, and may move the onsets by as much.", "The onsets share the error of HSE06's gap. In our tests on 44 magnetic insulators of 3d metals, HSE06 missed the measured gap, mostly an edge of absorption, by 0.7 eV on average, and was usually too wide.", "The remaining notes are on the crystal's structure and ground state.", "In our tests on five chlorides and bromides, the gap in r²SCAN with a U was up to 1.5 eV too narrow.", "With spin–orbit coupling a gap in r²SCAN+U+rVV10 is usually too narrow, so it needn't be nearer the real one than the gap without.", "r²SCAN+U+rVV10 can choose the wrong magnetic order, or give one to a crystal that really has none."], "values": {"refractive_index_at_long_wavelengths": 2.02, "electronic_permittivity": 4.08, "refractive_index_at_589_nm": 2.08, "refractive_index_at_589_nm_by_polarisation": {"across c": 2.09, "along c": 2.06}, "birefringence_at_long_wavelengths": 0.025, "birefringence_at_589_nm": 0.03, "abbe_number": 24, "onset_of_direct_absorption_at_1_per_μm_eV": 4.84, "onset_above_band_gap_eV": 0.24, "onset_of_direct_absorption_at_10_per_μm_eV": 5.11, "direct_absorption_at_589_nm_per_μm": 0, "efficiency_of_an_ideal_solar_cell_0.5_μm_thick_by_direct_absorption_percent": 0.0}, "structure": {"cell": {"a": 4.964, "c": 5.337}, "sites": [["Tl", "1a", 0, 0, 0], ["Mn", "1d", 0.5, 0.5, 0.5], ["Br", "1c", 0.5, 0.5, 0], ["Cl", "2e", 0, 0.5, 0.5]], "relaxed_in": "r²SCAN+U+rVV10 (U = 1.7 eV on Mn)", "starting_structure": "a calculated one from the Alexandria database"}, "ground_state": {"method": "r²SCAN+U+rVV10", "program": "dft", "energy_above_hull_meV_per_atom": 29, "magnetic_order": "antiferromagnetic"}, "notes_on_the_results": {"notes": ["Every transition is moved up by 0.60 eV, which makes the least direct gap 4.67 eV, as in HSE06. The band gap in HSE06 is 4.60 eV, and without phonons nothing is absorbed between the two.", "The transition across r²SCAN+U+rVV10's least direct gap is forbidden or nearly so: its Kane energy 2|p|²/m is under 0.01 eV. The first transition at that point whose mean Kane energy is 1 eV or more lies 0.15 eV higher.", "The polarisations' onsets lie close together: their spread, from where one reaches 1 per μm to where all do, is 0.04 eV.", "Up to 12 eV, the mean ε₂, smoothed by 0.1 eV, has peaks of 9.8 at 6.4 eV and 3.2 at 10.4 eV."]}, "run_times": {"this_property": ["HSE06 single point with band energies (10 atoms, 3×3×3 k-mesh, bands at 5 k-points, spin-polarised): 40 s on 16 vCPUs (Intel Xeon).", "r²SCAN+U+rVV10 single point with independent-particle optics (10 atoms, 144 k-points, 36-point k-mesh for the optics, 107 bands, k·p interpolation between the k-points, spin-polarised): 2.0 min on 4 vCPUs (Intel Xeon).", "r²SCAN+U+rVV10 single point with independent-particle optics (10 atoms, 144 k-points, 1 k-point for the optics, 34 empty bands, spin-polarised): 52 s on 4 vCPUs (Intel Xeon).", "Together these used 22 vCPU-minutes."]}}